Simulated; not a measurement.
{"material": "Cd(0001) on NbB(111) (CrB structure)", "family": "metal films on borides", "design": {"metal": "Cd(0001)", "substrate": "NbB(111)"}, "interface": "Cd(0001) on NbB(111) (CrB structure)", "metal_structure": "hcp", "model": "A clean film on a clean face, at 0 K. It is strained to a common cell with at least six of its atoms to a layer, and never to a smaller one or a multiple of that, even where the two lattices match, so it usually meets the face at many different sites. The work of adhesion is the work to part them, or twice the metal's surface energy if that is less. The contact angle follows from it by the Young–Dupré equation.", "method": "r²SCAN+rVV10 with PAW at 450 eV, in the DFT code. The learned potential PET-MAD searched for the face's reconstruction and the film's placing, and DFT relaxed the lowest that it found, with the ceramic's lower half held and the film's outer layers rigid. There is no dipole correction. Each material's crystal and surface energy, and an insulator's band edges, were calculated once beforehand, and aren't among this design's timed runs.", "check_against_measurements": {"summary": "The work of adhesion was compared with published wetting, mostly read at second hand (Samsonov 1973, Passerone 2006 and 2007, and others). Nearly all is of liquid drops, whose works were divided by 0.78, the median ratio of the liquids' measured tensions to the calculated surface energies. On 18 pairs, changes were 1.21 J/m² off, against 1.36 for predicting none. All 18 were calculated to wet fully, though 13 were measured at over 90°, perhaps on oxidised faces. Each value is then twice the metal's surface energy, whatever the substrate. With one disputed pair, Cu on TiB₂, the method is no better than predicting no change. The height is unchecked. Those pairs are all on TiB₂, ZrB₂ and HfB₂, so the other borides are unchecked, as are films of Sb, Bi and compounds.", "properties": {"work of adhesion": {"bar": "missed, with an error in a change of 1.21 J/m² where at most 0.45 was allowed, and 55% of signs right where 80% were needed", "least_change_taken_as_resolved": "1.3 J/m²"}}}, "caution": "Some of these results are doubtful; see the notes after them.", "work_of_adhesion_J_per_m2": 0.92, "work_to_part_J_per_m2": 2.03, "work_to_part_before_sides_relax_J_per_m2": 2.47, "work_to_part_by_PET_MAD_J_per_m2": 1.93, "given_back_as_sides_relax_J_per_m2": {"film": 0.37, "ceramic": 0.07}, "contact_angle_degrees": 0, "metal_surface_energy_J_per_m2": 0.46, "ceramic_surface_energy_mean_of_both_faces_J_per_m2": 3.44, "first_layer_above_highest_ceramic_atom_angstrom": 2.27, "first_layer_to_nearest_ceramic_atom": {"Cd–B": {"least_angstrom": 2.39, "mean_angstrom": 2.82, "film_atoms": 8, "film_atoms_near_the_least": 5, "near_means_within_angstrom": 0.35}, "Cd–Nb": {"least_angstrom": 2.9, "mean_angstrom": 3.03, "film_atoms": 8, "film_atoms_near_the_least": 8, "near_means_within_angstrom": 0.35}}, "in_the_top_angstrom_of_a_cell_of_the_bare_face": "2 B and 2 Nb", "area_angstrom2": 61.8, "film_principal_strains": [0.0674, -0.0519], "angle_as_laid_between_film_shortest_in_plane_bond_and_face_shortest_repeat_degrees": 10.6, "k_mesh": [5, 3, 1], "crystals": ["NbB is indexed in Cmcm, with a = 3.293 Å, b = 8.729 Å, c = 3.163 Å, as DFT relaxed it. It started from the Crystallography Open Database's entry 1511254, which PET-MAD relaxed first."], "structure_relaxed_by_PET_MAD": {"cell_angstrom": [[-3.503, 4.416, 0.0], [-6.99, -8.831, 0.0], [0.0, 0.0, 29.019]], "elements": ["B", "B", "B", "Nb", "Nb", "Nb", "Nb", "Nb", "Nb", "B", "B", "B", "B", "B", "B", "Nb", "Nb", "Nb", "Nb", "Nb", "Nb", "B", "B", "B", "B", "B", "B", "Nb", "Nb", "Nb", "Nb", "Nb", "Nb", "B", "B", "B", "B", "B", "B", "Nb", "Nb", "Nb", "Nb", "Nb", "Nb", "B", "B", "B", "Cd", "Cd", "Cd", "Cd", "Cd", "Cd", "Cd", "Cd", "Cd", "Cd", "Cd", "Cd", "Cd", "Cd", "Cd", "Cd", "Cd", "Cd", "Cd", "Cd", "Cd", "Cd", "Cd", "Cd", "Cd", "Cd", "Cd", "Cd", "Cd", "Cd", "Cd", "Cd"], "positions_angstrom": [[-5.752, -4.894, 5.5], [-3.428, 3.938, 5.5], [-4.59, -0.478, 5.5], [-5.82, -2.523, 5.596], [-6.982, -6.939, 5.596], [-4.657, 1.892, 5.596], [-8.124, -4.263, 6.088], [-2.296, 0.152, 6.088], [-3.458, -4.263, 6.088], [-8.265, -1.874, 6.096], [-2.438, 2.542, 6.096], [-3.6, -1.874, 6.096], [-5.732, -7.179, 7.583], [-3.408, 1.652, 7.583], [-4.57, -2.763, 7.583], [-5.852, -4.783, 7.799], [-3.527, 4.048, 7.799], [-4.69, -0.367, 7.799], [-6.98, -2.128, 8.24], [-8.142, -6.543, 8.24], [-2.315, -2.128, 8.24], [-8.271, -4.148, 8.431], [-2.444, 0.267, 8.431], [-3.606, -4.148, 8.431], [-4.549, -5.049, 9.835], [-9.211, -5.049, 9.834], [-3.388, -0.634, 9.832], [-5.842, -7.066, 10.04], [-3.522, 1.763, 10.029], [-4.69, -2.652, 10.044], [-6.96, -4.418, 10.443], [-1.126, -0.003, 10.428], [-5.799, -0.009, 10.446], [-7.084, -2.017, 10.675], [-8.247, -6.433, 10.663], [-2.435, -2.02, 10.658], [-8.017, -2.919, 12.054], [-2.188, 1.496, 12.039], [-3.383, -2.917, 12.065], [-4.706, -4.96, 12.205], [-9.345, -4.959, 12.236], [-3.525, -0.525, 12.224], [-5.834, -2.276, 12.773], [-6.97, -6.719, 12.718], [-4.654, 2.132, 12.655], [-7.021, -4.317, 12.729], [-1.236, 0.102, 12.696], [-5.922, 0.127, 12.743], [-3.219, -2.3, 14.678], [-4.726, 0.061, 14.94], [-5.704, -2.937, 15.835], [-6.873, -6.02, 15.669], [-7.437, -9.025, 14.944], [-7.521, -0.755, 15.148], [-8.263, -3.465, 14.635], [-9.422, -6.988, 14.608], [-2.786, 0.118, 17.288], [-4.592, 2.272, 17.115], [-5.837, -0.478, 17.843], [-7.57, -3.307, 17.964], [-8.735, -6.045, 18.019], [-3.824, -2.463, 18.169], [-5.341, -5.155, 18.047], [-10.432, -3.795, 17.942], [-2.175, -1.095, 20.734], [-3.926, 1.113, 20.734], [-5.236, -1.647, 20.734], [-6.546, -4.407, 20.734], [-7.855, -7.167, 20.734], [-6.987, 0.561, 20.734], [-8.297, -2.199, 20.734], [-9.606, -4.959, 20.734], [-2.322, 0.561, 23.519], [-4.074, 2.768, 23.519], [-5.383, 0.009, 23.519], [-6.693, -2.751, 23.519], [-8.002, -5.511, 23.519], [-3.632, -2.199, 23.519], [-4.942, -4.959, 23.519], [-9.754, -3.303, 23.519]]}, "structure_relaxed_by_DFT": {"cell_angstrom": [[-3.503, 4.416, 0.0], [-6.99, -8.831, 0.0], [0.0, 0.0, 29.019]], "elements": ["B", "B", "B", "Nb", "Nb", "Nb", "Nb", "Nb", "Nb", "B", "B", "B", "B", "B", "B", "Nb", "Nb", "Nb", "Nb", "Nb", "Nb", "B", "B", "B", "B", "B", "B", "Nb", "Nb", "Nb", "Nb", "Nb", "Nb", "B", "B", "B", "B", "B", "B", "Nb", "Nb", "Nb", "Nb", "Nb", "Nb", "B", "B", "B", "Cd", "Cd", "Cd", "Cd", "Cd", "Cd", "Cd", "Cd", "Cd", "Cd", "Cd", "Cd", "Cd", "Cd", "Cd", "Cd", "Cd", "Cd", "Cd", "Cd", "Cd", "Cd", "Cd", "Cd", "Cd", "Cd", "Cd", "Cd", "Cd", "Cd", "Cd", "Cd"], "positions_angstrom": [[-5.752, -4.894, 5.5], [-3.428, 3.938, 5.5], [-4.59, -0.478, 5.5], [-5.82, -2.523, 5.596], [-6.982, -6.939, 5.596], [-4.657, 1.892, 5.596], [-8.124, -4.263, 6.088], [-2.296, 0.152, 6.088], [-3.458, -4.263, 6.088], [-8.265, -1.874, 6.096], [-2.438, 2.542, 6.096], [-3.6, -1.874, 6.096], [-5.732, -7.179, 7.583], [-3.408, 1.652, 7.583], [-4.57, -2.763, 7.583], [-5.852, -4.783, 7.799], [-3.527, 4.048, 7.799], [-4.69, -0.367, 7.799], [-6.98, -2.128, 8.24], [-8.142, -6.543, 8.24], [-2.315, -2.128, 8.24], [-8.271, -4.148, 8.431], [-2.444, 0.267, 8.431], [-3.606, -4.148, 8.431], [-4.556, -5.041, 9.816], [-9.217, -5.04, 9.82], [-3.391, -0.624, 9.82], [-5.849, -7.06, 10.016], [-3.528, 1.772, 10.01], [-4.694, -2.64, 10.018], [-6.97, -4.4, 10.43], [-1.139, 0.018, 10.423], [-5.815, 0.014, 10.443], [-7.097, -1.999, 10.657], [-8.257, -6.415, 10.649], [-2.442, -2.002, 10.646], [-8.037, -2.894, 12.038], [-2.214, 1.523, 12.034], [-3.406, -2.894, 12.062], [-4.708, -4.926, 12.173], [-9.353, -4.929, 12.189], [-3.531, -0.497, 12.187], [-5.848, -2.252, 12.74], [-6.98, -6.688, 12.705], [-4.66, 2.161, 12.633], [-7.024, -4.286, 12.692], [-1.259, 0.137, 12.684], [-5.94, 0.164, 12.735], [-3.294, -2.355, 14.594], [-4.726, 0.052, 14.905], [-5.743, -2.947, 15.797], [-6.896, -6.043, 15.671], [-7.386, -8.996, 14.891], [-7.569, -0.762, 15.113], [-8.26, -3.468, 14.584], [-9.424, -7.026, 14.557], [-2.882, 0.108, 17.464], [-4.669, 2.265, 16.831], [-5.853, -0.514, 17.807], [-7.64, -3.371, 17.882], [-8.82, -6.089, 17.974], [-3.829, -2.507, 18.088], [-5.338, -5.162, 17.995], [-10.509, -3.844, 17.867], [-2.155, -1.088, 20.598], [-3.906, 1.12, 20.598], [-5.216, -1.64, 20.598], [-6.525, -4.399, 20.598], [-7.835, -7.159, 20.598], [-6.967, 0.568, 20.598], [-8.277, -2.192, 20.598], [-9.586, -4.951, 20.598], [-2.302, 0.568, 23.384], [-4.053, 2.776, 23.384], [-5.363, 0.016, 23.384], [-6.673, -2.744, 23.384], [-7.982, -5.503, 23.384], [-3.612, -2.192, 23.384], [-4.921, -4.951, 23.384], [-9.734, -3.296, 23.384]]}, "work_of_adhesion_is_capped": "The calculated work to part is larger than the metal's own work of cohesion, so the work of adhesion is the latter. The work to part is the interface's, and a margin of under about 0.1 J/m² doesn't settle which would break first.", "notes_on_the_results": {"warnings": ["The first layer's atoms have moved sideways against one another by 0.6 Å in rms, so that layer has turned or rearranged under the rest of the film, and the results are for that structure. In PET-MAD this placing takes 1.93 J/m² to part, against a median of 1.91 for all 16."]}, "run_times": ["search of a film's placings with PET-MAD (80 atoms): 77 s on 16 vCPUs (AMD EPYC).", "r²SCAN+rVV10 relaxation of a slab, 5 runs (32 to 80 atoms): 61 to 391 s each on 16 vCPUs (AMD EPYC, Intel Xeon)."]}